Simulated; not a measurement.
{"formula": "NiO", "space_group": "Fm-3m", "property": "a first look at the mean thermal expansion and, from orthorhombic up, each axis's", "method": {"name": "quasi-harmonic phonons in a learned potential, starting from the crystal as relaxed in r²SCAN+U (U = 2.4 eV on Ni)", "program": "the learned potential PET-OMat", "settings": {"potential": "PET-OMat"}, "run_in": "PET-OMat", "by_quantity": ["bulk modulus: PET-OMat, Reuss's bound at 300 K, on a structure that the potential relaxed and DFT didn't", "Grüneisen parameter, linear thermal expansion: PET-OMat, quasi-harmonic to first order, on a structure that the potential relaxed and DFT didn't, at 300 K", "heat capacity: PET-OMat, quasi-harmonic to first order, at constant pressure, on a structure that the potential relaxed and DFT didn't, at 300 K", "mean linear thermal expansion: PET-OMat, quasi-harmonic to first order, on a structure that the potential relaxed and DFT didn't"], "in_general": "The potential, not DFT, relaxes the crystal, whose phonons are calculated with it pulled and pushed. Grüneisen's relation gives the expansion, at the volume of 0 K. A potential's phonons can change erratically with strain. Which axis expands most is often wrong. The potential gives the forces and stresses. Our own scripts relax the crystal and take its compliance and force constants by finite differences, phonopy interpolates those, and the scripts sum over the modes.", "caveats": ["This first-order formula was chosen here over the full quasi-harmonic one because it matched measured expansions better, and this crystal may have been among those compared."]}, "values": {"mean_linear_thermal_expansion_at_300_K_by_a_learned_potential_in_10⁻⁶/K": 11.5, "mean_linear_thermal_expansion_from_300_to_1000_K_by_a_learned_potential_in_10⁻⁶/K": 13.1, "mean_Grüneisen_parameter_at_300_K_by_a_learned_potential": 1.7, "thermal_pressure_coefficient_at_300_K_by_a_learned_potential_in_MPa/K": 6.14, "Reuss_bulk_modulus_at_300_K_by_a_learned_potential_in_GPa": "177.1 (and 180.2 at 0 K without vibrations)", "heat_capacity_at_constant_pressure_at_300_K_by_a_learned_potential_in_J/(K·mol_of_atoms)": 21.1, "thermal_expansion_along_a_at_300_K_by_a_learned_potential_in_10⁻⁶/K": 11.5, "thermal_expansion_along_b_at_300_K_by_a_learned_potential_in_10⁻⁶/K": 11.5, "thermal_expansion_along_c_at_300_K_by_a_learned_potential_in_10⁻⁶/K": 11.5}, "structure": {"cell": {"a": 4.183}, "sites": [["Ni", "4a", 0, 0, 0], ["O", "4b", 0.5, 0.5, 0.5]], "relaxed_in": "r²SCAN+U (U = 2.4 eV on Ni)", "starting_structure": "a measured one from the Crystallography Open Database"}, "notes_on_the_results": {"notes": ["Thermal expansion, quasi-harmonic to first order, in the learned potential PET-OMat, which learned PBE. The potential itself relaxed the crystal, to 9.42 Å³ per atom, and every value here is for that structure, which DFT didn't relax. The phonons are on a dense mesh, with the crystal pulled and pushed a little. It leaves out electrons, spins, defects, melting and other changes of phase, and any anharmonicity beyond the modes' shift with strain. PET-OMat learned the oxides and fluorides of Ni with a Hubbard U. PET-OMat takes no spins as input, and learned mostly from parallel ones.", "At 300 K the mean linear coefficient is 11.5 × 10⁻⁶/K. The mean coefficient is 4.2 at 100 K, 9.3 at 200 K, 12.5 at 400 K, 13.0 at 500 K, 13.4 at 700 K, 13.7 at 1000 K and 13.8 at 1300 K, and averages 13.1 from 300 to 1000 K. The modes and the stiffness are kept as at 0 K, so a real crystal's coefficient usually rises further when hot.", "At 300 K the coefficient is the mean Grüneisen parameter, 1.70, times the heat capacity, 3.62 J/(K cm³), over three times the bulk modulus, 178.3 GPa by Reuss's bound, all at the volume that zero-point motion gives at 0 K. The first two multiply to the thermal pressure coefficient, by which the pressure rises at fixed volume: 6.14 MPa/K.", "The lower half of the modes, at 196 cm⁻¹ on average and with 93% of their kinetic energy on Ni, have a Grüneisen parameter of 1.42, and add 5.3 × 10⁻⁶/K to the mean coefficient. For the upper half (405 cm⁻¹, 93% on O) those are 2.05 and 6.1.", "Zero-point motion changes the static crystal's volume by +0.93%, and warming to 300 K by a further +0.57%. That takes the bulk modulus from the static crystal's 180.2 GPa to 177.1. The heat capacity at 300 K is 20.7 J/(K·mol of atoms) at constant volume, and 21.1 at constant pressure."]}, "run_times": {"this_calculation": ["The learned potential PET-OMat, relaxation (2 atoms): 8 s on 4 vCPUs (AMD EPYC).", "The learned potential PET-OMat, relaxation, and quasi-harmonic phonons in supercells (2-atom unit cell): 25 s on 4 vCPUs (AMD EPYC).", "Together these used 2.2 vCPU-minutes."]}}